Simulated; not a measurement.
{"formula": "NiRhRuO6", "space_group": "P-31c", "property": "orbital make-up of the electronic states", "method": {"name": "r²SCAN+U (U = 2.4 eV on Ni), with Löwdin's projections of the states", "program": "our DFT code", "known_error": "In our tests on eleven compounds of Cr to Ni, VASP's U, which acts on other orbitals than our DFT code's, gave the d states 1 to 9 points more of the valence edge, in one made the lowest empty state another band's, and moved the d states' centre up by up to 0.4 eV and the anion's p down by up to 0.6 in the five where those were compared, while another choice of orbitals often changes a share by 10 to 60% of itself."}, "notes": ["Our DFT code projects the states on free atoms' orbitals, made orthogonal by Löwdin's method, and our own script averages over energy, so counts and shares are approximate.", "A shell's centre is the mean energy of the middle 80% of its filled states, over all its element's atoms, and its marks are the means around their 10% and 90% points. Its count includes its share of the bonds, so a formally empty shell has one too.", "What a shell has below the lowest energy that is counted, as in the 2s bands of N, O and F, is left out, so its count can be short.", "Energies are from the valence-band top, and states are counted down to −12 eV. A shell may have gaps between its marks, so its centre is a mean and needn't be a level. Weight in a distant band can pull a mark far out, and the centre too.", "The U lowers the filled states of the shell that it acts on and raises the empty ones, so these figures depend on its size.", "The shares of the highest filled and the lowest empty state are means over any states that are degenerate with them. Those within 0.3 eV can differ, since a flatter band nearby can outweigh that state.", "The rest of the states lies in shells that aren't named, such as most elements' outer s, or in no orbital, as between the atoms. Most metals' empty p shells aren't projected on, so their neighbours' counts and shares take in part of that weight.", "The remaining notes are on the crystal's structure and ground state.", "The ground state leaves out spin–orbit coupling, which is strong on Rh and Ru, and can change or remove the moments, and with them the order and any gap.", "r²SCAN+U can choose the wrong magnetic order, or give one to a crystal that really has none."], "caution": "The crystal's structure or ground state is in some doubt; see the notes after the results.", "structure": {"cell": {"a": 5.031, "c": 8.61}, "sites": [["Ni", "2b", 0, 0, 0], ["Rh", "2c", "1/3", "2/3", 0.25], ["Ru", "2d", "2/3", "1/3", 0.25], ["O", "12i", 0.0018, 0.3468, 0.6284]], "relaxed_in": "r²SCAN+U (U = 2.4 eV on Ni)", "starting_structure": "a calculated one from the Alexandria database"}, "values": {"filled_shells": {"Ni 3d": {"electrons_per_atom": 8.1, "centre_eV": -3.04, "lower_mark_eV": -5.7, "upper_mark_eV": -1.4}, "Rh 4d": {"electrons_per_atom": 6.8, "centre_eV": -3.72, "lower_mark_eV": -6.7, "upper_mark_eV": -0.4}, "Ru 4d": {"electrons_per_atom": 5.6, "centre_eV": -3.87, "lower_mark_eV": -6.8, "upper_mark_eV": -0.3}, "O 2p": {"electrons_per_atom": 4.8, "centre_eV": -3.61, "lower_mark_eV": -6.5, "upper_mark_eV": -0.8}}, "shares_within_0.3_eV_of_the_valence_band_top_percent": {"O 2p": 48, "Ru 4d": 23, "Rh 4d": 22, "Ni 3d": 5, "the rest": 3}, "shares_within_0.3_eV_of_the_conduction_band_bottom_percent": {"O 2p": 55, "Rh 4d": 34, "Ru 4d": 6, "Ni 3d": 3, "the rest": 2}, "shares_of_the_highest_filled_state_percent": {"O 2p": 44, "Rh 4d": 31, "Ru 4d": 17, "Ni 3d": 6, "the rest": 2}, "shares_of_the_lowest_empty_state_percent": {"O 2p": 51, "Rh 4d": 35, "Ru 4d": 6, "Ni 3d": 6, "the rest": 2}}, "ground_state": {"method": "r²SCAN+U", "program": "our DFT code", "energy_above_hull_meV_per_atom": 97, "magnetic_order": "antiferromagnetic", "kind_of_order_is_decided_in_this_method": false}, "notes_on_the_results": {"notes": ["The remaining notes are on the crystal's structure and ground state.", "The magnetic order is undecided, since the lowest states are too close to rank with confidence.", "In its magnetic order, a distortion shifts atoms by up to 0.05 Å, which is averaged out in the structure that is given.", "The electrons with a U may settle in several states, and this is the lowest that a search found in this cell.", "The crystal has moments on Rh and Ru, which have no U, and in our tests on such compounds so narrow a gap in r²SCAN+U was typically a seventh of HSE06's."]}, "run_times": {"this_property": ["Our DFT code, r²SCAN+U single point with density of states (18 atoms, 196 k-points, 1,183-point k-mesh for the density of states, spin-polarised): 80 s on 16 vCPUs (AMD EPYC)."]}}